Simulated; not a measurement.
{"formula": "Na2CdPtO4", "space_group": "P2/m", "property": "refractive index and optical absorption", "method": {"name": "r²SCAN by independent particles, moved to HSE06's gap, without excitons, local fields, phonons or spin–orbit coupling", "program": "dft", "known_error": "In our tests on 54 crystals with direct gaps over 1.2 eV, it missed the refractive index measured below the gap by 3% on average, while Abbe numbers were about a quarter too high, and absorption near the edge was often only half the measured."}, "notes": ["If p, d or f levels of Pt form a band edge, spin–orbit coupling mixes them, which can brighten a weak or forbidden transition, though not one that parity forbids, and can shrink the spread between polarisations.", "The onsets share the error of HSE06's gap. We have no test on such crystals, and in our tests on nine compounds of Pd, Pt or Ir without moments, none an oxide, fluoride or chloride, HSE06 missed the measured gap by 0.3 eV on average, either way.", "Coordinates of k are in the reciprocal axes of the conventional cell.", "The remaining notes are on the crystal's structure and ground state.", "The gap of an oxide of Zn, Cd, In or tetravalent Sn in r²SCAN is often half the real one."], "caution": "Some of these results are doubtful; see the notes after them.", "structure": {"cell": {"a": 5.622, "b": 3.185, "c": 5.725, "beta": 110.38}, "sites": [["Na", "1a", 0, 0, 0], ["Na", "1f", 0, 0.5, 0.5], ["Cd", "1e", 0.5, 0.5, 0], ["Pt", "1g", 0.5, 0, 0.5], ["O", "2m", 0.2862, 0, 0.728], ["O", "2n", 0.2948, 0.5, 0.2988]], "relaxed_in": "r²SCAN", "starting_structure": "a calculated one from the Alexandria database"}, "values": {"refractive_index_at_long_wavelengths": 2.13, "electronic_permittivity": 4.54, "refractive_index_at_589_nm": 2.21, "refractive_index_at_589_nm_by_polarisation": {"at 35° from a": 2.06, "at 15° from c": 2.26, "along b": 2.3}, "birefringence_at_long_wavelengths": 0.21, "birefringence_at_589_nm": 0.24, "abbe_number": null, "onset_of_direct_absorption_at_1_per_μm_eV": 3.14, "onset_above_band_gap_eV": 0.91, "onset_of_direct_absorption_at_10_per_μm_eV": 4.38, "direct_absorption_at_589_nm_per_μm": 0, "efficiency_of_an_ideal_solar_cell_0.5_μm_thick_by_direct_absorption_percent": 2.7}, "ground_state": {"method": "r²SCAN", "program": "dft", "energy_above_hull_meV_per_atom": 43, "magnetic_order": "none"}, "notes_on_the_results": {"notes": ["Every transition is moved up by 1.22 eV, which makes the least direct gap 2.80 eV, as in HSE06. The band gap in HSE06 is 2.23 eV, and without phonons nothing is absorbed between the two.", "The transition across r²SCAN's least direct gap, at the zone-boundary point k = (0.5, 0, −0.5), is forbidden or nearly so: its Kane energy 2|p|²/m is under 0.01 eV. The first transition at that point whose mean Kane energy is 1 eV or more lies 2.38 eV higher.", "Direct absorption that is under 1 per μm, but can still matter in a thick piece, begins at the least direct gap of 2.80 eV.", "Some polarisation reaches 1 per μm at 3.00 eV, and at 3.32 eV all of them do, a spread of 0.31 eV. The first polarisation lies along b and the last at 42° from c, 90° apart. In between, the strongest absorption falls back to 1.4 per μm, at 3.23 eV.", "Up to 10 eV, the mean ε₂, smoothed by 0.1 eV, has a peak of 9.0 at 6.2 eV.", "The mean index rises by 0.0666 from 656 to 486 nm, for an Abbe number of 18.2, which doesn't count, since with phonons the crystal would absorb some of that light across its indirect gap.", "Sunlight (AM1.5G) offers 10.2 mA/cm² above the band gap of 2.23 eV, of which a film 500 nm thick on a mirror, with no reflection at its front, absorbs 1.6 by direct transitions. With only the radiative loss of a perfect absorber with that gap, a film's efficiency would be 2.7%. With so indirect a gap a real film also absorbs with a phonon's help, as silicon does, and could be far more efficient.", "Spin–orbit coupling, which is left out, widens the band gap by 0.09 eV, but hardly changes the least direct one."]}, "run_times": {"this_property": ["HSE06 single point with band energies (8 atoms, 150 k-points, bands at 8 k-points): 18 s on 16 vCPUs (Intel Xeon).", "r²SCAN single point with independent-particle optics (8 atoms, 168 k-points, 84-point k-mesh for the optics, 68 bands, k·p interpolation between the k-points): 79 s on 4 vCPUs (Intel Xeon).", "r²SCAN single point with independent-particle optics (8 atoms, 168 k-points, 1 k-point for the optics, 17 empty bands): 26 s on 4 vCPUs (Intel Xeon).", "Together these used 12 vCPU-minutes."]}}